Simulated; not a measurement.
{"material": "amorphous Al₅₄La₄₆ oxide", "nominal_atomic_percent": {"Al": 21.6, "La": 18.4, "O": 60.0}, "how_its_cells_were_made": "The learned potential PET-MAD-S 1.6 cooled 6 melts of about 100 atoms (starting temperature 3500 to 4000 K) at 76 to 88 K/ps, with its pressure corrected to DFT's, to 45% of their starting temperature, and then to 300 K in a few ps. VASP, in r²SCAN+rVV10 without spin, then relaxed each glass's atoms and volume at 0 K. Springs kept the hot anions from pairing. So fast a quench leaves more disorder than a real glass has, and the composition may really crystallise or unmix.", "cell": "Number 4 of 6. One cell's values scatter about the glass's.", "atoms_in_the_cell": {"Al": 21, "La": 19, "O": 60}, "structure": {"method": "A learned potential's quench, last relaxed in r²SCAN+rVV10 by our DFT code.", "cubic_cell_side_angstrom": 11.278, "positions_angstrom": {"Al": [[5.64, 6.43, 6.95], [9.55, 0.7, 7.6], [9.62, 7.84, 4.57], [6.38, 1.31, 3.72], [10.16, 7.71, 10.03], [4.19, 1.05, 2.25], [11.26, 0.61, 0.9], [7.29, 1.5, 9.22], [7.41, 9.9, 3.02], [3.58, 7.85, 5.13], [10.1, 8.94, 1.87], [4.97, 9.58, 1.22], [6.95, 1.41, 6.41], [10.76, 4.93, 10.86], [2.76, 5.33, 6.41], [4.74, 0.47, 10.61], [5.27, 10.34, 4.98], [3.7, 6.94, 2.12], [10.19, 2.33, 10.23], [10.68, 3.18, 2.2], [1.73, 6.21, 9.34]], "La": [[0.71, 9.2, 6.65], [10.06, 0.73, 4.29], [4.78, 4.14, 3.72], [8.37, 4.22, 4.93], [0.06, 3.77, 7.24], [8.18, 9.16, 7.07], [8.2, 10.33, 11.01], [2.38, 3.4, 0.8], [2.08, 1.95, 5.04], [1.79, 8.75, 10.91], [6.87, 7.0, 3.32], [4.9, 5.82, 10.63], [1.64, 9.89, 3.02], [1.68, 0.8, 9.27], [4.23, 3.13, 8.14], [4.31, 9.44, 8.31], [8.13, 4.86, 8.98], [0.77, 6.22, 3.52], [7.57, 3.17, 1.08]], "O": [[4.1, 0.66, 8.98], [3.2, 2.39, 2.96], [6.45, 0.89, 10.6], [3.86, 6.75, 6.51], [6.44, 2.21, 7.88], [10.63, 10.59, 2.13], [3.73, 10.51, 2.11], [1.26, 10.82, 0.26], [8.39, 2.67, 9.88], [0.44, 7.49, 9.16], [9.23, 6.25, 3.97], [10.65, 8.53, 0.26], [3.8, 3.99, 5.9], [9.69, 0.83, 0.02], [9.19, 2.89, 3.09], [3.17, 7.25, 9.64], [6.86, 4.8, 11.01], [0.65, 4.38, 2.32], [10.84, 8.3, 3.33], [3.82, 1.36, 0.51], [0.27, 1.65, 2.34], [8.18, 0.09, 8.6], [9.56, 6.16, 10.51], [4.03, 9.43, 5.81], [4.82, 0.52, 4.08], [10.56, 3.96, 9.42], [9.21, 4.65, 6.97], [7.76, 0.27, 3.58], [6.5, 2.47, 5.03], [4.99, 7.8, 1.28], [3.73, 3.93, 10.2], [6.5, 10.38, 1.46], [3.8, 5.25, 1.65], [5.77, 2.07, 2.29], [11.2, 2.51, 5.25], [6.82, 4.73, 2.87], [2.07, 5.14, 8.01], [1.37, 5.15, 5.41], [10.0, 3.67, 0.61], [2.16, 7.73, 1.9], [10.68, 1.51, 8.61], [2.1, 2.18, 7.39], [8.9, 8.7, 9.33], [0.62, 2.04, 10.97], [1.16, 5.44, 10.85], [6.49, 5.97, 5.47], [5.9, 9.23, 3.78], [1.89, 8.13, 4.81], [8.7, 1.59, 6.33], [4.6, 9.95, 10.76], [6.12, 8.01, 7.61], [6.35, 11.01, 6.24], [8.3, 8.97, 4.49], [4.18, 6.83, 3.81], [8.37, 8.82, 1.89], [10.13, 7.91, 6.22], [1.1, 11.05, 4.89], [5.7, 5.28, 8.28], [10.15, 10.63, 6.71], [2.04, 9.86, 8.55]]}}, "density": {"method": "The volume that VASP's r²SCAN+rVV10 gave after the learned potential's quench.", "known_error": "It was 4% from the measured density (root mean square) in 45 oxide glasses and dense films.", "g_per_cm3": 4.82}, "thermal_conductivity": {"method": "Calculated by the harmonic theory of Allen and Feldman, in r²SCAN+rVV10 without spin, by our plane-wave PAW DFT code. That relaxed the cell's atoms again at its volume, to 0.003 eV/Å, and found its force constants by perturbation theory, at 500 eV and Γ. They were interpolated to 4×4×4 wavevectors, with the long-ranged forces of the Born charges. A mode's diffusivity sums its couplings to the others by the heat flux, and we gave that sum's delta function a Gaussian's standard deviation of 1.1 meV, which is four spacings of the lower half of the modes. The modes have Bose–Einstein statistics, and the structure is frozen at every temperature. Anharmonicity, the long free paths of sound waves, any electrons' heat and a film's interfaces are left out.", "known_error": "It usually reads low, and it failed its check on films. For about 55 bulk oxide glasses at room temperature, it gave a median 0.8 of the measured value, and 0.65 to 1.1 for eight in ten. About a quarter of those were measured as diffusivities, which we multiplied by our own heat capacities. For 19 oxide and nitride films the median was 0.8 too, but that range was 0.5 to 1.6, and it predicted the changes between one laboratory's films no better than assuming none. In–Zn and In–Ga–Zn oxides read 0.45 to 0.75, and no oxide of Hf or Zr could be checked. Other temperatures are nearly unchecked, and the cold values can be much lower still, as Si₃N₄'s was at 100 K.", "at_300_k_w_per_m_k": 0.753, "along_x_y_and_z_at_300_k_w_per_m_k": [0.737, 0.706, 0.816], "by_temperature_w_per_m_k": {"100 K": 0.37, "150 K": 0.519, "200 K": 0.625, "250 K": 0.7, "300 K": 0.753, "400 K": 0.819, "500 K": 0.857, "600 K": 0.879}}, "dielectric_response": {"method": "Perturbation theory in r²SCAN+rVV10 by our DFT code, on a shifted 2×2×2 mesh, with the ions' part from the harmonic modes at Γ. One soft mode can dominate that part in a cell.", "known_error": "These weren't themselves checked against measurements. In 356 oxide cells both constants were a median 2% above those of a method in VASP, whose static constant erred by about 25% against measured oxides. That one was 1.6 to 1.8 times too high for five of nine films with much La or Zr, and only 0.4 to 0.6 of the four highest measured constants, those of Nb₂O₅, SrTa₂O₆, LaLuO₃ and a bismuth borate.", "electronic_dielectric_constant": 3.47, "static_dielectric_constant": 16.4, "mean_born_charges_e": {"Al": 2.65, "La": 3.98, "O": -2.19}}, "run_times": ["r²SCAN+rVV10 relaxation, perturbation theory with a field and Allen–Feldman sums in our DFT code (100 atoms): 537 s on 16 vCPUs (AMD EPYC)."]}